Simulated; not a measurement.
{"formula": "BaSrMgS3", "space_group": "Pnma", "property": "orbital make-up of the electronic states", "method": {"name": "r²SCAN+rVV10, with Löwdin's projections of the states", "program": "our DFT code", "known_error": "In our tests on 61 crystals, our DFT code and VASP agreed within 0.05 eV on a centre and 1 point on a share nine times in ten, but another choice of orbitals often changes a share by 10 to 60% of itself, and typically moves a centre by 0.1 eV, or by 0.3 for an early metal's d and 0.7 for a metal's p."}, "notes": ["Our DFT code projects the states on free atoms' orbitals, made orthogonal by Löwdin's method, and our own script averages over energy, so counts and shares are approximate.", "A shell's centre is the mean energy of the middle 80% of its filled states, over all its element's atoms, and its marks are the means around their 10% and 90% points. Its count includes its share of the bonds, so a formally empty shell has one too.", "Energies are from the valence-band top, and states are counted down to −17 eV. A shell may have gaps between its marks, so its centre is a mean and needn't be a level. Weight in a distant band can pull a mark far out, and the centre too.", "The shares of the highest filled and the lowest empty state are means over any states that are degenerate with them. Those within 0.3 eV can differ, since a flatter band nearby can outweigh that state.", "The rest of the states lies in shells that aren't named, such as most elements' outer s, or in no orbital, as between the atoms. Most metals' empty p shells aren't projected on, so their neighbours' counts and shares take in part of that weight.", "The empty d shells of Ba and Sr are projected on for the shares, and not for the counts.", "The d shells of Ba and Sr are wide enough to take in part of the neighbours' states, so their weight in the filled states can be too high.", "These states are calculated without spin–orbit coupling, which would split Ba 5p.", "The remaining notes are on the crystal's structure and ground state.", "The gap in r²SCAN+rVV10 is typically 20 to 30% too narrow, by our tests."], "structure": {"cell": {"a": 8.748, "b": 4.291, "c": 16.432}, "sites": [["Ba", "4c", 0.0827, 0.25, 0.2098], ["Sr", "4c", 0.2334, 0.25, 0.9541], ["Mg", "4c", 0.1175, 0.25, 0.6259], ["S", "4c", 0.0128, 0.25, 0.4049], ["S", "4c", 0.179, 0.25, 0.7725], ["S", "4c", 0.3689, 0.25, 0.5639]], "relaxed_in": "r²SCAN+rVV10", "starting_structure": "a calculated one from the Open Quantum Materials Database"}, "values": {"filled_shells": {"Ba 5p": {"electrons_per_atom": 6.0, "centre_eV": -11.58, "lower_mark_eV": -12.4, "upper_mark_eV": -10.4}, "S 3p": {"electrons_per_atom": 5.5, "centre_eV": -1.38, "lower_mark_eV": -2.7, "upper_mark_eV": -0.5}}, "shares_within_0.3_eV_of_the_valence_band_top_percent": {"S 3p": 93, "Ba 5d": 2, "Sr 4d": 2, "the rest": 3}, "shares_within_0.3_eV_of_the_conduction_band_bottom_percent": {"Ba 5d": 64, "Sr 4d": 23, "S 3p": 3, "the rest": 11}, "shares_of_the_highest_filled_state_percent": {"S 3p": 95, "Ba 5d": 1, "Sr 4d": 1, "the rest": 3}, "shares_of_the_lowest_empty_state_percent": {"Ba 5d": 67, "Sr 4d": 23, "S 3p": 1, "the rest": 10}}, "ground_state": {"method": "r²SCAN+rVV10", "program": "our DFT code", "energy_above_hull_meV_per_atom": 43, "magnetic_order": "none"}, "notes_on_the_results": {"notes": ["The highest energy at which Ba 5p holds most of the states is −11.37 eV, with no empty range between that and the next filled states."]}, "run_times": {"this_property": ["Our DFT code, r²SCAN+rVV10 single point with density of states, 2 runs (24 atoms, 54 k-points, 364-point k-mesh for the density of states): 55 to 58 s each on 16 vCPUs (AMD EPYC).", "Of these, the runs added for the analysis of the shells (methods run: r²SCAN+rVV10) used 15 vCPU-minutes.", "Of these, the runs added for the analysis of the band edges (methods run: r²SCAN+rVV10) used 15 vCPU-minutes.", "A calculation may also rest on runs that weren't added for it."]}}